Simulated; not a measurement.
{"formula": "V6NiPt", "space_group": "Pm-3", "property": "orbital make-up of the electronic states", "method": {"name": "r²SCAN, with Löwdin's projections of the states", "program": "our DFT code", "known_error": "In our tests on 61 crystals, our DFT code and VASP agreed within 0.05 eV on a centre and 1 point on a share nine times in ten, but another choice of orbitals often changes a share by 10 to 60% of itself, and typically moves a centre by 0.1 eV, or by 0.3 for an early metal's d and 0.7 for a metal's p."}, "notes": ["Our DFT code projects the states on free atoms' orbitals, made orthogonal by Löwdin's method, and our own script averages over energy, so counts and shares are approximate.", "A shell's centre is the mean energy of the middle 80% of its filled states, over all its element's atoms, and its marks are the means around their 10% and 90% points. Its count includes its share of the bonds, so a formally empty shell has one too.", "Energies are from the Fermi level, and states are counted down to −12 eV, or −17 for V 3d. A shell may have gaps between its marks, so its centre is a mean and needn't be a level. Weight in a distant band can pull a mark far out, and the centre too.", "Densities of states are of both spins, and are converged to about 5%, except beside narrow peaks and in dips. Those at the Fermi level are averaged over about 0.1 eV, so beside a steep edge they take in its tail.", "The rest of the states lies in shells that aren't named, such as most elements' outer s, or in no orbital, as between the atoms. Most metals' empty p shells aren't projected on, so their neighbours' counts and shares take in part of that weight.", "These states are calculated without spin–orbit coupling, which would split Pt 5d."], "caution": "The crystal's structure or ground state is in some doubt; see the notes after the results.", "structure": {"cell": {"a": 4.722}, "sites": [["V", "6f", 0.245, 0, 0.5], ["Ni", "1a", 0, 0, 0], ["Pt", "1b", 0.5, 0.5, 0.5]], "relaxed_in": "r²SCAN", "starting_structure": "a calculated one from the Open Quantum Materials Database"}, "values": {"filled_shells": {"V 3d": {"electrons_per_atom": 4.0, "centre_eV": -1.81, "lower_mark_eV": -4.4, "upper_mark_eV": -0.5}, "Ni 3d": {"electrons_per_atom": 8.7, "centre_eV": -2.6, "lower_mark_eV": -3.4, "upper_mark_eV": -1.1}, "Pt 5d": {"electrons_per_atom": 8.7, "centre_eV": -5.07, "lower_mark_eV": -5.6, "upper_mark_eV": -3.1}}, "states_at_the_fermi_level_per_eV_per_atom": 1.08, "mean_states_per_eV_per_atom_in_ranges_from_the_fermi_level": {"−1.5 to 0 eV": 1.13, "−0.3 to 0 eV": 0.87, "0 to 0.3 eV": 1.25, "0 to 1.5 eV": 1.06}, "shares_at_the_fermi_level_percent": {"V 3d": 79, "Ni 3d": 10, "Pt 5d": 3, "the rest": 8}, "states_at_the_fermi_level_per_eV_per_atom_of_its_element": {"V 3d": 1.13, "Ni 3d": 0.9, "Pt 5d": 0.27}}, "ground_state": {"method": "r²SCAN", "program": "our DFT code", "energy_above_hull_meV_per_atom": 21, "magnetic_order": "antiferromagnetic"}, "notes_on_the_results": {"notes": ["Within 1.5 eV of the Fermi level the density of states, per eV and atom and averaged over about 0.1 eV, is highest (1.97) at the lower end of that range. Within 1.5 eV of the Fermi level it is lowest (0.57) at +1.20 eV.", "The remaining notes are on the crystal's structure and ground state.", "DFT often gives a metal weak moments that the real one lacks, so this one's may not be real."]}, "run_times": {"this_property": ["Our DFT code, r²SCAN single point with density of states (8 atoms, 8×8×8 k-mesh, 14×14×14 k-mesh for the density of states, spin-polarised): 4.2 min on 16 vCPUs (AMD EPYC)."]}}